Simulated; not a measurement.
{"formula": "PtPb", "space_group": "P6_3/mmc", "property": "relaxed structure and ground state", "method": {"name": "r²SCAN", "program": "ABINIT 10.8.3", "in_general": "The crystal is relaxed with density functional theory in ABINIT, a plane-wave PAW code, using r²SCAN, a meta-GGA functional, with spin. DFT starts from a learned potential's guess (PET-MAD or PET-OMat) where that lies near the starting structure, and from the starting structure too where the guess goes far. A few collinear magnetic orders are tried wherever a moment survives, and the relaxation keeps the starting symmetry unless such an order lowers it. All this is at 0 K, for perfectly ordered crystals, without zero-point energy, spin–orbit coupling, a Hubbard U or long-range dispersion forces. ABINIT's PAW files are the JTH set, which was made with PBE."}, "structure": {"cell": {"a": 4.328, "c": 5.531}, "sites": [["Pt", "2a", 0, 0, 0], ["Pb", "2c", "1/3", "2/3", 0.25]], "relaxed_in": "r²SCAN", "starting_structure": "a calculated one from the Materials Project", "before_relaxation": {"space_group": "P6_3/mmc", "cell": {"a": 4.327, "c": 5.525}, "sites": [["Pt", "2a", 0, 0, 0], ["Pb", "2c", "1/3", "2/3", 0.25]]}}, "values": {"volume_Å3_per_atom": 22.44, "density_g_per_cm3": 14.89, "formation_energy_eV_per_atom": -0.302, "band_gap_eV": 0.0, "magnetic_order": "none"}, "notes_on_the_results": {"notes": ["Relaxed PtPb: space group P6_3/mmc, 4 atoms in the primitive cell, 22.44 Å³ per atom, 14.89 g/cm³", "Neighbours: Pt has 2 Pt at 2.77 Å and 6 Pb at 2.86 Å. Pb has 6 Pt at 2.86 Å. The shortest Pb–Pb distance is 3.73 Å.", "Formation energy: −0.302 eV per atom, from fcc Pt (space group Fm-3m) and fcc Pb (space group Fm-3m).", "Magnetism: no moments. No lower state came from starting with parallel or opposed spins.", "Band gap (r²SCAN): none, so it is a metal. The density of states at the Fermi level, averaged over about 0.1 eV, is 0.48 per eV per atom."]}, "run_times": {"this_calculation": ["ABINIT, r²SCAN single point, 8 runs (light settings): from 64 s (4 atoms, 100 k-points, spin-polarised) to 6.5 min (8 atoms, 192 k-points, spin-polarised) on 16 vCPUs, summing to 28 min.", "The learned potential PET-OMat, finite-difference Hessian to precondition DFT's relaxation, 2 runs (4 atoms): 9 to 12 s each on 4 vCPUs (Intel Xeon).", "ABINIT, r²SCAN relaxation, 2 runs (4 atoms, 2 steps): 71 s (294 k-points) and 8.2 min (1,440 k-points) on 16 vCPUs (AMD EPYC).", "ABINIT, r²SCAN single point with band energies (4 atoms, 567 k-points, bands at 114 k-points): 2.4 min on 16 vCPUs (AMD EPYC).", "Together these used 11 vCPU-hours."]}}